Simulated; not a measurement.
{"formula": "Ti4C2As", "space_group": "Cmcm", "property": "orbital make-up of the electronic states", "method": {"name": "r²SCAN, with Löwdin's projections of the states", "program": "our DFT code", "known_error": "In our tests on 61 crystals, our DFT code and VASP agreed within 0.05 eV on a centre and 1 point on a share nine times in ten, but another choice of orbitals often changes a share by 10 to 60% of itself, and typically moves a centre by 0.1 eV, or by 0.3 for an early metal's d and 0.7 for a metal's p."}, "notes": ["Our DFT code projects the states on free atoms' orbitals, made orthogonal by Löwdin's method, and our own script averages over energy, so counts and shares are approximate.", "A shell's centre is the mean energy of the middle 80% of its filled states, over all its element's atoms, and its marks are the means around their 10% and 90% points. Its count includes its share of the bonds, so a formally empty shell has one too.", "Energies are from the Fermi level, and states are counted down to −17 eV. A shell may have gaps between its marks, so its centre is a mean and needn't be a level. Weight in a distant band can pull a mark far out, and the centre too.", "Densities of states are of both spins, and are converged to about 5%, except beside narrow peaks and in dips. Those at the Fermi level are averaged over about 0.1 eV, so beside a steep edge they take in its tail.", "The rest of the states lies in shells that aren't named, such as most elements' outer s, or in no orbital, as between the atoms. Most metals' empty p shells aren't projected on, so their neighbours' counts and shares take in part of that weight."], "structure": {"cell": {"a": 3.222, "b": 10.31, "c": 10.82}, "sites": [["Ti", "4a", 0, 0, 0], ["Ti", "4c", 0, 0.4223, 0.25], ["Ti", "8f", 0, 0.2618, 0.6058], ["C", "8f", 0, 0.3652, 0.0617], ["As", "4c", 0, 0.1084, 0.25]], "relaxed_in": "r²SCAN", "starting_structure": "a calculated one from the Alexandria database"}, "values": {"filled_shells": {"Ti 3d": {"electrons_per_atom": 2.9, "centre_eV": -2.49, "lower_mark_eV": null, "upper_mark_eV": -0.4}, "C 2p": {"electrons_per_atom": 3.4, "centre_eV": -3.4, "lower_mark_eV": -5.1, "upper_mark_eV": -2.3}, "As 4s": {"electrons_per_atom": 1.5, "centre_eV": -12.06, "lower_mark_eV": -13.0, "upper_mark_eV": -9.7}, "As 4p": {"electrons_per_atom": 3.9, "centre_eV": -4.15, "lower_mark_eV": -5.8, "upper_mark_eV": -2.2}}, "states_at_the_fermi_level_per_eV_per_atom": 0.37, "mean_states_per_eV_per_atom_in_ranges_from_the_fermi_level": {"−1.5 to 0 eV": 0.49, "−0.3 to 0 eV": 0.4, "0 to 0.3 eV": 0.31, "0 to 1.5 eV": 0.59}, "shares_at_the_fermi_level_percent": {"Ti 3d": 91, "C 2p": 4, "As 4p": 1, "the rest": 4}, "states_at_the_fermi_level_per_eV_per_atom_of_its_element": {"Ti 3d": 0.58, "C 2p": 0.049, "As 4s": 0.003, "As 4p": 0.033}}, "ground_state": {"method": "r²SCAN", "program": "our DFT code", "energy_above_hull_meV_per_atom": 31, "magnetic_order": "none"}, "notes_on_the_results": {"notes": ["Part of Ti 3d lies far down, among the s bands, which pull its lower mark down to −6.9 eV, so that isn't given as a value.", "Within 1.5 eV of the Fermi level the density of states, per eV and atom and averaged over about 0.1 eV, is highest (0.88) at +1.40 eV. Within 1.5 eV of the Fermi level it is lowest (0.21) at the lower end of that range."]}, "run_times": {"this_property": ["Our DFT code, r²SCAN single point with density of states (14 atoms, 576 k-points, 2,646-point k-mesh for the density of states): 46 s on 16 vCPUs (AMD EPYC)."]}}